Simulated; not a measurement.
{"formula": "Ag2ZnSiTe4", "space_group": "I-4", "property": "surface energy and band edges", "of": {"face": "(1 0 3)", "terminations": ["half a plane of Te, with Si at 0.48 Å beneath it as cut", "half a plane of Te, with Ag at 0.35 Å and Te at 0.82 Å beneath it as cut"]}, "method": {"name": "r²SCAN+rVV10 on a slab", "program": "dft"}, "notes": ["The cut leaves half of one plane on each side, and a face that ends in a whole plane can have very different values.", "The cut breaks 4.3 Ag–Te (2.75 to 2.79 Å), 2.1 Si–Te (2.53 Å) and 2.1 Zn–Te (2.63 Å) bonds per nm², for the two new faces together.", "The slab's two sides differ, so its energy and stress are their means, and any pair of numbers is in the order of the terminations.", "The slab is bare and stoichiometric. A learned potential (PET-OMat) chose its cut.", "The values leave out spin–orbit coupling.", "The remaining notes are on the crystal's structure and ground state.", "r²SCAN+rVV10 puts Cu's and Ag's filled d levels too high, so such a compound's gap is typically 0.6 to 1.1 eV too narrow, and can close.", "With spin–orbit coupling a gap in r²SCAN+rVV10 is usually too narrow, so it needn't be nearer the real one than the gap without."], "caution": "Some of these results are doubtful; see the notes after them.", "values": {"mean_surface_energy_J_per_m2": null, "ionisation_energy_eV": null, "electron_affinity_eV": null}, "structure": {"cell": {"a": 6.303, "c": 11.816}, "sites": [["Ag", "2a", 0, 0, 0], ["Ag", "2c", 0, 0.5, 0.25], ["Zn", "2b", 0, 0, 0.5], ["Si", "2d", 0, 0.5, 0.75], ["Te", "8g", 0.2243, 0.2593, 0.6269]], "relaxed_in": "r²SCAN+rVV10", "starting_structure": "a calculated one, made by putting other elements into a structure from the Materials Project or the Crystallography Open Database and relaxing it with the learned potential PET-OMat", "slab": {"atoms": 96, "thickness_A": 20.0, "surface_cell": {"a": 6.3, "b": 22.3, "gamma": 90.0}}}, "ground_state": {"method": "r²SCAN+rVV10", "program": "dft", "energy_above_hull_meV_per_atom": 1, "magnetic_order": "none"}, "notes_on_the_results": {"notes": ["As cut, the slab has an electric field inside, from a polar cut or from charge that passes between its sides, and it wasn't relaxed. Another termination of this face needn't have one. Such a field tilts a slab's levels, and makes its energy depend on its thickness. So its figures are unreliable, and none is given as a value."], "on_the_method": {"known_error": "None applies, since it gives no value."}}, "run_times": {"this_property": ["The learned potential PET-OMat, first guess at the structure, which DFT may not use (8 atoms): 7 s on 4 vCPUs (Intel Xeon).", "The learned potential PET-OMat, screening and relaxations of candidate slabs, 5 runs (at most 128 atoms): from 52 s (1 face) to 8.8 min (14 faces) on 16 vCPUs, summing to 13 min.", "r²SCAN+rVV10 single point, 28 runs: from 16 s (16 atoms, 30 k-points) to 8.1 min (64 atoms, 40 k-points, cell with vacuum) on 16 vCPUs, summing to 56 min.", "r²SCAN+rVV10 single point, 10 runs: from 10 s (8 atoms, 54 k-points) to 3.5 min (8 atoms, 891 k-points) on 4 vCPUs, summing to 6.5 min.", "r²SCAN+rVV10 relaxation in a fixed cell, 4 runs (cell with vacuum): from 53 s (40 atoms, 6 k-points, 8 steps) to 2.5 min (80 atoms, 4 k-points, 7 steps) on 16 vCPUs (AMD EPYC), summing to 5.8 min.", "r²SCAN+rVV10 single point with band energies, 2 runs (cell with vacuum): 1.7 min (40 atoms, 9 k-points, bands at 20 k-points) and 7.1 min (80 atoms, 6 k-points, bands at 14 k-points) on 16 vCPUs (AMD EPYC).", "r²SCAN+rVV10 single point with band energies, 2 runs (8 atoms, bands at 1 k-point): 9 s (32 k-points) and 12 s (75 k-points) on 4 vCPUs (AMD EPYC).", "HSE06 single point with band energies (8 atoms, 75 k-points, bands at 4 k-points): 33 s on 16 vCPUs (AMD EPYC).", "HSE06 single point (24 atoms, 4 k-points, cell with vacuum): 7.8 min on 16 vCPUs (Intel Xeon).", "Together these used 25 vCPU-hours.", "These runs were for 9 cuts of its faces together."]}}